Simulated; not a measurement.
{"material": "A free film of hexagonal (P-3m1) La2O3 with (0001) faces, 6 layers of cations thick, at its crystal's own lattice, bare", "series": ["A free film of hexagonal (P-3m1) La2O3 with (0001) faces, at its crystal's own lattice, bare. What changes is the thickness.", "A free film of hexagonal (P-3m1) La2O3 with (0001) faces, 6 layers of cations thick, at its crystal's own lattice, bare. What changes is the cell, in which a larger one allows more reconstructions."], "method": "Plane-wave PAW DFT in VASP 6.6.1, with static nuclei and a 600 eV cutoff, on a neutral periodic film of La6O9 with 14 Å of vacuum and a dipole correction. It was cut from the crystal's r²SCAN+rVV10 structure (indexed on a cell of 3.927, 3.927 and 6.079 Å at 90.0°, 90.0° and 120.0°), with a face of 3.927 × 3.927 Å at 60.0°. Energies are on a 2×4 k-mesh that is shifted off Γ. Levels are on a 4×4 one with Γ, which can miss a band's edge, and so are HSE06's energies, as differences from r²SCAN+rVV10's. One-shot HSE06 is HSE06's energy and levels on r²SCAN+rVV10's orbitals, without self-consistency. There is no vibrational energy, substrate or electrode. The learned potential PET-MAD, with an electrostatic term of ours, relaxed 129 arrangements of a face on 1 cut between the layers of cations, with the inside held, and then 10 whole films. With its steps, r²SCAN+rVV10 relaxed 1 structure. No larger cell was searched, and no other phase unless the film fell into it. Every atom was free, with no symmetry. The other functionals' values are single points on that structure and on its crystal's. By our own marks, a film keeps its phase if at most a twentieth of its middle layers' bonds break, as few are new, and as vectors they lie within 0.35 Å of the crystal's on average. A bond that moves by over 1.2 Å counts as broken.", "known_errors": ["r²SCAN+rVV10's bare surface energies, as means over Wulff shapes, against 17 measured on oxides, nearly all by calorimetry on powders: 28% off on average (our mark is 25%), and 7 are too large in size; the changes between them are 79% off (mark 50%), and 37 of 49 go the right way. This missed our marks. The measurements disagree too: monoclinic ZrO2 has 3.45 J/m² by its heat of solution (Radha et al., 2009), and 1.93 by that of adsorbing water (Drazin and Castro, 2015).", "r²SCAN+rVV10's shifts of the outer atoms, against 18 from diffraction on TiO2, Al2O3, MgO and ZnO: 64% off on average (our mark is 40%), and 12 are too large in size; 16 of 18 have the right sign. This missed our marks.", "The crystals' ionisation energies in HSE06, one-shot or self-consistent, against 9 from photoemission on oxides and GaN: 7% off on average (our mark is 10%), and 3 are too large in size; the changes between them are 71% off (mark 50%), and 24 of 27 go the right way. This missed our marks.", "A search with twice the effort, from another seed, found a lower form, by over 0.02 J/m², in 0 of 40 bare films that keep their phase. The largest gain was 0.00 J/m², or 0% of their mean surface energy.", "The records give the forms so found, but a film with no such start may have missed as much.", "In PBEsol, Quantum ESPRESSO's energies for each area differ from VASP's by 1.1% on average, in 82 of our bare films.", "On average over the 28 of our bare La2O3 films that had both, one-shot HSE06 differs from self-consistent HSE06 by 0.1% in the energy for each area, +0.13 eV (+2.4%) in the ionisation energy and +0.15 eV (+3.5%) in the gap."], "thickness_at_the_crystal's_density_nm": 1.82, "r²SCAN+rVV10_phase": "Of the 22 bonds that its middle has as cut, it has broken 0, and it has made 0 new. As vectors they lie 0.00 Å from the crystal's. The coordination there is 6.0. So it keeps its phase.", "energies": {"about": "The film's energy over that of its crystal, for the area of its two faces, so it's their mean.", "surface_energy_J_per_m2": {"r²SCAN+rVV10": 0.975, "r²SCAN": 0.792, "PBEsol": 0.792, "LDA": 0.963, "one-shot HSE06": 0.722, "HSE06": 0.725, "spread_as_percent_of_the_main_value": 26}, "the_compound's_usual_phase": "hexagonal (P-3m1)", "the_film's_energy_over_that_phase's_crystal_meV_per_cation": {"r²SCAN+rVV10": 270.8, "r²SCAN": 220.1, "PBEsol": 220.2, "LDA": 267.5, "one-shot HSE06": 200.7, "HSE06": 201.5}}, "r²SCAN+rVV10_stress": {"about": "The film's stress beyond its crystal's, as the mean of its two faces. It's positive where a face would shrink, and x is along the cell's first axis.", "surface_stress_N_per_m": {"xx": 3.02, "yy": 3.01, "xy": 0.01}}, "levels_eV": {"the_top's_vacuum_over_the_bottom's": {"r²SCAN+rVV10": 0.0, "r²SCAN": 0.0, "PBEsol": 0.0, "LDA": 0.0, "HSE06": 0.0}, "about_the_edges": "Against the vacuum beside each face. The film's own edges are its last filled and first empty levels, wherever in the film they lie. The crystal's edges are those of the bulk, placed by the mean potential at the middle layers' cations, so they leave out surface states and confinement.", "the_film's_own_edges": {"r²SCAN+rVV10": {"top": {"ionisation_energy": 5.72, "electron_affinity": 1.33}, "bottom": {"ionisation_energy": 5.72, "electron_affinity": 1.33}, "gap": 4.39}, "one-shot HSE06": {"top": {"ionisation_energy": 6.43, "electron_affinity": 0.97}, "bottom": {"ionisation_energy": 6.43, "electron_affinity": 0.97}, "gap": 5.46}, "HSE06": {"top": {"ionisation_energy": 6.34, "electron_affinity": 1.02}, "bottom": {"ionisation_energy": 6.34, "electron_affinity": 1.02}, "gap": 5.32}}, "the_crystal's_edges": {"r²SCAN+rVV10": {"top": {"ionisation_energy": 5.66, "electron_affinity": 1.41}, "bottom": {"ionisation_energy": 5.66, "electron_affinity": 1.41}, "gap": 4.25}, "one-shot HSE06": {"top": {"ionisation_energy": 6.38, "electron_affinity": 0.88}, "bottom": {"ionisation_energy": 6.39, "electron_affinity": 0.88}, "gap": 5.51}, "HSE06": {"top": {"ionisation_energy": 6.29, "electron_affinity": 0.9}, "bottom": {"ionisation_energy": 6.29, "electron_affinity": 0.9}, "gap": 5.38}}}, "r²SCAN+rVV10_structure": {"about": "Coordinations are Hoppe's effective ones, with their weighted bond lengths. An anion's charge is Bader's, with its hydrogens'. A face's anions are those down to 1.2 Å under its outer layer of cations.", "space_group_within_0.05_A": "P-3m1", "its_cut_leaves_two_like_faces": true, "the_crystal": {"coordination": 6.0, "bond_A": 2.45, "bader_charge_e": 2.08, "anions": ["2 O on 4 cations at 2.38 Å, -1.36 e", "1 O on 6 cations at 2.71 Å, -1.43 e"]}, "layers_of_cations_from_the_top": {"coordination": [4.9, 6.0, 6.0, 6.0, 6.0, 4.9], "bond_A": [2.438, 2.451, 2.45, 2.45, 2.451, 2.437], "bader_charge_e": [2.08, 2.08, 2.08, 2.08, 2.08, 2.08]}, "spacings_between_them_A": [2.985, 3.096, 2.977, 3.096, 2.985], "their_changes_from_the_crystal's_percent": [0.1, 0.0, -0.2, 0.0, 0.1], "each_face's_anions_and_any_foreign_ones_inside": {"top": ["1 O on 3 cations at 2.35 Å, -1.37 e"], "bottom": ["1 O on 3 cations at 2.35 Å, -1.37 e"]}, "cell_A": [[3.927, 0.0, 0.0], [1.964, 3.401, 0.0], [0.0, 0.0, 30.3]], "fractional_positions": {"O": "0.6673 0.6667 0.7698; 0.0005 0.0004 0.7001; 0.3337 0.3336 0.6296; 0.6672 0.6670 0.5708; 0.0004 0.0005 0.5000; 0.3336 0.3340 0.4292; 0.6670 0.6674 0.3704; 0.0003 0.0007 0.2999; 0.3333 0.3344 0.2302", "La": "0.3338 0.3333 0.7498; 0.6672 0.6668 0.6513; 0.3337 0.3337 0.5491; 0.6671 0.6672 0.4509; 0.3335 0.3341 0.3487; 0.6667 0.6678 0.2502"}}, "run_times": ["a crystal's r²SCAN+rVV10 relaxation in VASP, with steps from PET-MAD (5 atoms): 461 s on 8 vCPUs (AMD EPYC).", "a search of the faces with the learned potential PET-MAD, 2 runs (15 atoms): 76 to 90 s each on 16 vCPUs (AMD EPYC).", "a film's r²SCAN+rVV10 relaxation in VASP, with steps from PET-MAD (15 atoms): 491 s on 8 vCPUs (Intel Xeon).", "a film's single points in VASP, in r²SCAN+rVV10, r²SCAN, PBEsol and the LDA, with Bader's charges by critic2 (15 atoms): 452 s on 8 vCPUs (AMD EPYC).", "a film's one-shot HSE06 single point in VASP, after one in r²SCAN+rVV10 (15 atoms): 291 s on 16 vCPUs (Intel Xeon).", "a film's HSE06 single point in VASP, after one in r²SCAN+rVV10 (15 atoms): 3,886 s on 16 vCPUs (AMD EPYC).", "a crystal's single points in VASP, in r²SCAN+rVV10, r²SCAN, PBEsol and the LDA, with Bader's charges by critic2, 2 runs (5 atoms): 153 to 186 s each on 8 vCPUs (AMD EPYC).", "a crystal's one-shot HSE06 single point in VASP, after one in r²SCAN+rVV10, 2 runs (5 atoms): 136 to 155 s each on 8 vCPUs (AMD EPYC).", "a crystal's HSE06 single point in VASP, after one in r²SCAN+rVV10, 2 runs (5 atoms): 1,448 to 2,116 s each on 16 vCPUs (AMD EPYC)."]}